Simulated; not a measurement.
{"formula": "YNi3AuB", "space_group": "P6/mmm", "property": "phonon spectrum", "method": {"name": "harmonic phonons by finite displacements in r²SCAN", "program": "The DFT code for the forces and phonopy 4.13 for the interpolation, with our own scripts for the force constants and sums", "known_error": "In our tests on crystals that r²SCAN makes metals without moments, the entropy at 298 K was typically 2% from the measured one and at worst 13% too low (13 crystals), the highest optical frequency at Γ, without any longitudinal shift, typically 4% and at worst 14% (14), and the zone's boundary wasn't tested."}, "notes": ["The force constants are from frozen waves at 8 distinct wavevectors, on a superlattice that is at least 14 Å across.", "The electrons are smeared by 0.15 eV, which weakens any anomaly that comes from the Fermi surface.", "The sums over the modes are given whether or not the crystal survives to each temperature, and leave out anharmonicity, thermal expansion and the electrons' part.", "The k-points can move a metal's low modes far: in our tests a denser mesh raised one by half in one metal, and made a large imaginary one real in another.", "An instability that the Fermi surface causes between the calculated wavevectors could be missed, as could a weak one to a uniform strain.", "The Debye temperature is that of a Debye spectrum with the same mean frequency, and can lie far from the usual one, which rests on the sound waves.", "The dispersion's lines are in the reciprocal axes of the conventional cell, and run from Γ up to the wave that doubles the primitive cell. A point with * is interpolated, which is least sure for the lowest branches, and can make a real mode imaginary.", "The values leave out spin–orbit coupling."], "values": {"has_imaginary_modes": false, "highest_frequency_cm-1": 638, "optical_frequencies_at_gamma_cm-1": [58, 60, 60, 112, 112, 118, 141, 141, 145, 149, 149, 159, 166, 166, 174, 196, 196, 198, 212, 212, 217, 217, 227, 227, 243, 248, 303, 506, 506, 560, 560, 624, 638], "frequencies_at_zone_boundary_cm-1": {"A": [41, 41, 47, 47, 90, 110, 117, 117, 119, 131, 140, 140, 143, 154, 154, 160, 166, 166, 178, 187, 187, 211, 211, 219, 219, 231, 231, 245, 253, 308, 507, 507, 556, 556, 625, 638], "M": [51, 70, 79, 85, 89, 106, 109, 109, 110, 138, 148, 150, 160, 161, 162, 166, 175, 177, 179, 181, 192, 193, 204, 208, 214, 214, 240, 255, 255, 277, 502, 530, 550, 560, 622, 624], "L": [78, 83, 86, 90, 91, 99, 105, 105, 109, 129, 145, 149, 157, 159, 162, 165, 169, 174, 175, 179, 192, 202, 205, 214, 217, 217, 233, 248, 257, 275, 502, 527, 552, 563, 626, 628]}, "dispersion_cm-1": {"(ζ, 0, 0)": {"ζ = 0": [0, 0, 0, 58, 60, 60, 112, 112, 118, 141, 141, 145, 149, 149, 159, 167, 167, 174, 196, 196, 198, 212, 212, 217, 217, 227, 227, 243, 248, 303, 506, 506, 560, 560, 624, 638], "ζ = 1/4*": [37, 46, 65, 71, 80, 97, 104, 106, 116, 132, 148, 149, 154, 155, 155, 166, 167, 172, 191, 194, 196, 203, 207, 210, 215, 223, 235, 247, 252, 292, 504, 515, 555, 560, 622, 630], "ζ = 1/2": [51, 70, 79, 85, 89, 106, 109, 109, 110, 138, 148, 150, 160, 161, 162, 166, 175, 177, 179, 181, 192, 193, 204, 208, 214, 214, 240, 255, 255, 277, 502, 530, 550, 560, 622, 624]}, "(ζ, ζ, 0)": {"ζ = 0": [0, 0, 0, 58, 60, 60, 112, 112, 118, 141, 141, 145, 149, 149, 159, 167, 167, 174, 196, 196, 198, 212, 212, 217, 217, 227, 227, 243, 248, 303, 506, 506, 560, 560, 624, 638], "ζ = 1/3": [52, 78, 78, 82, 100, 100, 114, 115, 115, 150, 150, 150, 151, 151, 157, 169, 169, 170, 179, 183, 183, 202, 209, 209, 212, 215, 249, 249, 264, 264, 499, 542, 542, 562, 623, 623], "ζ = 1/2": [51, 70, 79, 85, 89, 106, 109, 109, 110, 138, 148, 150, 160, 161, 162, 166, 175, 177, 179, 181, 192, 193, 204, 208, 214, 214, 240, 255, 255, 277, 502, 530, 550, 560, 622, 624]}, "(0, 0, ζ)": {"ζ = 0": [0, 0, 0, 58, 60, 60, 112, 112, 118, 141, 141, 145, 149, 149, 159, 167, 167, 174, 196, 196, 198, 212, 212, 217, 217, 227, 227, 243, 248, 303, 506, 506, 560, 560, 624, 638], "ζ = 1/4*": [24, 24, 56, 56, 63, 75, 115, 115, 119, 141, 141, 144, 151, 151, 160, 161, 166, 166, 188, 192, 192, 211, 211, 218, 218, 229, 229, 247, 249, 306, 506, 506, 558, 558, 625, 638], "ζ = 1/2": [41, 41, 47, 47, 90, 110, 117, 117, 119, 131, 140, 140, 143, 154, 154, 160, 166, 166, 178, 187, 187, 211, 211, 219, 219, 231, 231, 245, 253, 308, 507, 507, 556, 556, 625, 638]}}, "density_of_states": {"bin_width_cm-1": 40, "percent_of_modes": [1, 8, 16, 16, 19, 15, 7, 2, 0, 0, 0, 0, 4, 5, 2, 6]}, "mean_frequency_cm-1": 228, "mean_frequency_by_element_cm-1": {"Y": 135, "Ni": 197, "Au": 106, "B": 538}, "debye_temperature_of_the_mean_frequency_K": 438, "widest_gap_cm-1": 190, "branch_groups": [{"branches": 30, "range_cm-1": [0, 308], "kinetic_energy_percent": {"Ni": 59, "Au": 20, "Y": 20}}, {"branches": 4, "range_cm-1": [498, 564], "kinetic_energy_percent": {"B": 93}}, {"branches": 2, "range_cm-1": [622, 638], "kinetic_energy_percent": {"B": 93}}], "zero_point_energy_meV_per_atom": 42.5, "vibrational_free_energy_meV_per_atom": {"50 K": 42, "100 K": 39, "200 K": 23, "298 K": -3, "600 K": -123, "1000 K": -340}, "vibrational_entropy_J_per_K_mol_atoms": {"50 K": 2.7, "100 K": 9.4, "200 K": 21.1, "298 K": 29.4, "600 K": 45.6, "1000 K": 58.1}, "isochoric_heat_capacity_J_per_K_mol_atoms": {"50 K": 5.9, "100 K": 13.6, "200 K": 19.6, "298 K": 22.0, "600 K": 24.1, "1000 K": 24.6}, "isochoric_specific_heat_at_298_K_J_per_g_K": 0.279, "mean_on_site_force_constant_N_per_m": {"Y": 107, "Ni": 155, "Au": 149, "B": 192}, "rms_displacement_along_one_axis_at_298_K_Å": {"Y": 0.089, "Ni": 0.075, "Au": 0.071, "B": 0.077}, "rms_displacement_along_one_axis_at_0_K_Å": {"Y": 0.041, "Ni": 0.041, "Au": 0.03, "B": 0.058}, "rms_displacement_by_axis_at_298_K_Å": {"Y": {"c": 0.106, "perpendicular to c": 0.079}, "Ni": {"c": 0.07, "perpendicular to c": 0.077}, "Au": {"c": 0.065, "perpendicular to c": 0.074}, "B": {"c": 0.073, "perpendicular to c": 0.08}}}, "structure": {"cell": {"a": 5.115, "c": 7.138}, "sites": [["Y", "1a", 0, 0, 0], ["Y", "1b", 0, 0, 0.5], ["Ni", "6i", 0.5, 0, 0.3103], ["Au", "2c", "1/3", "2/3", 0], ["B", "2d", "1/3", "2/3", 0.5]], "relaxed_in": "r²SCAN", "starting_structure": "a calculated one, made by putting other elements into a structure from the Materials Project or the Crystallography Open Database and relaxing it with the learned potential PET-OMat"}, "ground_state": {"method": "r²SCAN", "program": "dft", "energy_above_hull_meV_per_atom": 0, "magnetic_order": "none"}, "notes_on_the_results": {"notes": ["The zone's boundary is listed only where a wave doubles the cell. The softest mode there has 76% of its kinetic energy on Au and 23% on Y, and moves the atoms mostly perpendicular to c. Y moves furthest."]}, "run_times": {"this_property": ["r²SCAN single point (12 atoms, 864 k-points): 21 s on 4 vCPUs (AMD EPYC).", "r²SCAN single point, 43 runs: from 30 s (12 atoms, 864 k-points) to 9.0 min (72 atoms, 144 k-points) on 16 vCPUs (AMD EPYC), summing to 2.2 h.", "phonopy, phonon spectrum and thermal properties from given force constants (12 atoms): 2 s on 4 vCPUs (AMD EPYC).", "phonopy, phonon density of states from given force constants (12 atoms): 2 s on 4 vCPUs (AMD EPYC).", "phonopy, phonon dispersion from given force constants (12 atoms): 1 s on 4 vCPUs (AMD EPYC).", "Together these used 35 vCPU-hours."]}}